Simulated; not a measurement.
{"formula": "Rb2CuHCl6", "space_group": "I4/mmm", "property": "relaxed structure and formation energy", "method": {"name": "r²SCAN+rVV10", "program": "dft"}, "notes": ["A learned potential took the relaxation's first steps, and DFT finished it. No distortion of lower symmetry was looked for, except any that an order of spins or orbitals brings, so the crystal may be unstable against one.", "The hull is built from a list of measured and predicted phases of these elements, in the same method. Most of those were relaxed by a learned potential and then loosely by DFT, which in a few left the potential's cell as it was.", "In our tests the cohesive energies of 22 transition metals missed by 0.4 eV per atom on average, and a compound carries its elements' errors in proportion.", "A label such as Cl1 counts that element's sites, in the structure's order.", "The formation energy is relative to bcc Rb, fcc Cu, H₂ molecules and Cl₂ molecules.", "Our list of phases has no other structure of this formula, so none was compared."], "caution": "Some of these results are doubtful; see the notes after them.", "values": {"formation_energy_eV_per_atom": -1.348, "energy_above_hull_meV_per_atom": 3, "cohesive_energy_eV_per_atom": 2.95, "band_gap_eV": 0.93, "gap_is_direct": true, "least_direct_gap_eV": 0.93, "density_g_per_cm3": 3.09, "volume_Å3_per_atom": 24.1, "magnetic_order": "none", "dimensions_of_bonding": 3, "is_polar": false, "nearest_neighbours_Å": {"H–Cl": 1.56, "Cu–Cl": 2.17, "Rb–Cl": 3.46}, "neighbours": {"Rb": "12 Cl (8 at 3.46 and 4 at 3.70 Å) [distorted RbCl₁₂ cuboctahedron]", "Cu": "6 Cl (4 at 2.17 and 2 at 3.01 Å) [CuCl₄ square]", "H": "2 Cl at 1.56 Å (180° apart)", "Cl1": "1 H at 1.56 Å, 1 Cu at 3.01 Å and 4 Rb at 3.70 Å", "Cl2": "1 Cu at 2.17 Å and 4 Rb at 3.46 Å"}, "lowest_mixture_of_other_formulas": [{"formula": "RbCuCl3", "space_group": "I4/mcm", "share_of_atoms": 0.5, "formation_energy_eV_per_atom": -1.451, "structure_is_from": "the Materials Project"}, {"formula": "RbH2Cl3", "space_group": "C2/c", "share_of_atoms": 0.3, "formation_energy_eV_per_atom": -1.218, "structure_is_by_analogy": true}, {"formula": "RbCl3", "space_group": "Pnma", "share_of_atoms": 0.2, "formation_energy_eV_per_atom": -1.3, "structure_is_by_analogy": true}], "energy_above_that_mixture_meV_per_atom": 3}, "structure": {"cell": {"a": 7.263, "c": 9.14}, "sites": [["Rb", "4d", 0, 0.5, 0.25], ["Cu", "2a", 0, 0, 0], ["H", "2b", 0, 0, 0.5], ["Cl", "4e", 0, 0, 0.3291], ["Cl", "8h", 0.2113, 0.2113, 0]], "relaxed_in": "r²SCAN+rVV10", "before_relaxation": {"source": "a calculated one from the Alexandria database", "space_group": "I4/mmm", "cell": {"a": 7.549, "c": 9.094}, "sites": [["Rb", "4d", 0, 0.5, 0.25], ["Cu", "2a", 0, 0, 0], ["H", "2b", 0, 0, 0.5], ["Cl", "4e", 0, 0, 0.3292], ["Cl", "8h", 0.206, 0.206, 0]]}}, "notes_on_the_results": {"notes": ["The relaxed crystal is itself among the listed phases, one from Alexandria.", "No moments survive from a start with parallel spins.", "The band gap is direct, at the zone-boundary point k = (0.5, 0.5, 0). The valence bands are as high at Γ, to within 0.01 eV. The conduction bands are as low at the zone-boundary point k = (0.5, 0.5, 0.5), to within 0.01 eV. Here k is in the reciprocal axes of the conventional cell.", "At its size, the gap in r²SCAN+rVV10 is typically 20 to 40% too narrow, by our tests, and can be under half the real one."], "on_the_method": {"known_error": "On compounds with a large volume per atom in our tests, it missed measured formation enthalpies by 0.06 eV per atom and volumes by 1.7% on average. Its competing phases and elements may have used any of our builds. Put on one zero, their energies agreed within 0.13 meV per atom in nine of ten, but about one magnetic run in fifty ended in another state."}}, "run_times": {"relaxation_and_ground_state": ["The learned potential PET-MAD, first guess at the structure, which DFT may not use (10 atoms): 13 s on 4 vCPUs (AMD EPYC).", "r²SCAN+rVV10 single point (10 atoms, 45 k-points, spin-polarised): 29 s on 4 vCPUs (Intel Xeon).", "r²SCAN+rVV10 relaxation (10 atoms, 45 k-points, 5 steps): 19 s on 4 vCPUs (Intel Xeon).", "r²SCAN+rVV10 relaxation (10 atoms, 192 k-points, 2 steps): 7 s on 16 vCPUs (Intel Xeon).", "r²SCAN+rVV10 single point with band energies (10 atoms, 5×5×5 k-mesh, bands at 60 k-points): 5 s on 16 vCPUs (Intel Xeon).", "r²SCAN+rVV10 single point with band energies (10 atoms, 5×5×5 k-mesh, bands at 10 k-points): 15 s on 4 vCPUs (Intel Xeon).", "Together these used 8.3 vCPU-minutes."]}}